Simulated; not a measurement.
{"title": "Neutral ligand's displacement, on hydroxylated monoclinic HfO₂(-111), with 2.3 terminal OH and 2.3 bridging OH per nm²: a surface O displaces CO from Ru(dmbd)(CO)₃", "sort": "neutral ligand's displacement", "process": "Steps of this sort occur in a precursor's half-cycle of atomic layer deposition. These molecules and this surface are one of many combinations that were calculated for comparison, and need not be a working process.", "equation": "Ru(dmbd)(CO)₃ → Ru(dmbd)(CO)₂* + CO", "notation": "A star marks what is bound to the surface. dmbd is 2,3-dimethylbutadiene and CO is carbonyl.", "surface": "hydroxylated monoclinic HfO₂(-111), with 2.3 terminal OH and 2.3 bridging OH per nm²", "molecules": ["Ru(dmbd)(CO)₃, tricarbonyl(2,3-dimethylbutadiene)ruthenium", "CO, carbon monoxide"], "series": [{"series": "on several surfaces: a surface X displaces CO from Ru(dmbd)(CO)₃", "what_changes": "the surface", "here": "hydroxylated monoclinic HfO₂(-111), with 2.3 terminal OH and 2.3 bridging OH per nm²"}, {"series": "on hydroxylated monoclinic HfO₂(-111), with 2.3 terminal OH and 2.3 bridging OH per nm²: a surface O displaces CO from a precursor of Ru", "what_changes": "the rest of the precursor", "here": "Ru(dmbd)(CO)₃"}], "method": {"slab": "The slab was cut from the bulk crystal, with 3 trilayers, of which the lowest is held. Water was split on it, at places that were sought with the learned potential PET-MAD and ranked in r²SCAN+rVV10. Its back has the same ending, which is held too. The cell has r²SCAN+rVV10's own lattice constants. A terminal OH can lean over to bridge two Hf at almost no change of energy, so an adsorbate can move it. On the like face of ZrO₂ every OH is bridging. For this record DFT relaxed all but the 45 held atoms of the slab's 126 (Hf₃₆H₁₂O₇₈), in a periodic cell of 11.87 by 12.09 Å at 114° (1.31 nm²) that is 30 Å high.", "dft": "Plane-wave PAW DFT in our DFT code, with a cutoff of 540 eV (around which the plane waves fade out), the Γ point alone, Gaussian smearing of 0.01 eV and a dipole correction. Each gas is one molecule in a box, at the same cutoff. Structures were converged on r²SCAN+rVV10's own forces, to 0.03 eV/Å unless a doubt says otherwise, by our optimiser, in which a learned potential only chooses the next point. Each energy is then a single point with a search for lower electronic states, magnetic ones included. The values in HSE06-D3(BJ), rev-vdW-DF2, RPBE and ωB97M-V are such single points on r²SCAN+rVV10's structures, and not those methods' own minima or saddles. RPBE has no dispersion term, so can put a state that dispersion binds, as it does a large adsorbed molecule, far too high.", "search": "Paths were searched with the potential PET-MAD (PET-MAD-S 1.6, learned from r²SCAN without spin), with D3(BJ) added. From 12 choices of reacting atoms it relaxed 224 poses with the bonds half made, tried to climb from 40 of them to saddles, and drove the bonds from 20 other starts, and found 33 paths, repeats included. The choices were of these sorts: at an OH bonded to one Hf; at an OH bonded to two Hf; at an O atom bonded to three Hf. A second learned potential made 183 further searches for saddles and relaxed 200 poses of the adsorbed gas. 8 of the lowest paths were then tried in DFT. Each saddle has a negative curvature in DFT, and was followed down on both sides. A lower path, or another reaction altogether, may exist. Any barrier between the gas and the path's start wasn't searched for in DFT.", "zero_point_terms": "They are harmonic, from the vibrations of 6 atoms at and around the reacting bonds, with all the others held. Each is for r²SCAN+rVV10's own states, and needn't suit a method whose value is between others. None is given for a value whose free molecule isn't wholly among those atoms.", "warnings": "The optimiser's points go through the program's interface for dynamics, which can warn of a trajectory's energy whenever the search jumps to an unrelated structure. A real change of electronic state at a given structure shows against its single point, and is then listed as a doubt."}, "known_errors": ["This sort of step hasn't been checked against measurements. Where 17 of our saddles' energies from the gas were set against experiments, mostly for small molecules on silicon and metals, r²SCAN+rVV10 was off by 0.38 eV on average (70% of their mean size), and too low in 16. On the same structures the error was 0.30 eV (55%) in rev-vdW-DF2, 0.28 eV (51%) in RPBE.", "In 97 random steps of this kind, searched with one potential, a second search with twice the tries found a path more than 0.1 eV lower, or one with no barrier, in 16, where barriers averaged 0.9 eV. Three slower ones hadn't ended, and neither search can find a mechanism that wasn't among its routes.", "On our structures, mostly of non-metals, VASP's single points repeated 133 of r²SCAN+rVV10's barriers to 0.008 eV on average (1% of their mean size), and 159 reaction energies to 0.012 eV (1%). A finer k-mesh moved such values by under 0.01 eV on average (under 1%), and by 0.17 eV at most.", "Energies are electronic ones, extrapolated to no smearing, with no zero-point, thermal or entropy terms and no spin–orbit coupling. They hold for this slab and coverage, and the slab's size wasn't varied for this case."], "doubts": ["Some of these results are doubtful; see the notes after them."], "reacting_bonds": {"site_and_mechanism": "at an OH bonded to one Hf", "bonds_to_form": ["Ru127–O121"], "bonds_to_break": ["Ru127–C144"]}, "outcome": "Two saddles were found on the path.", "values": [{"quantity": "barrier", "definition": "The energy of saddle 1 less that of the adsorbed complex. It's the path's largest rise from a minimum to a later saddle. The path itself starts 0.11 eV above the latter, and no barrier between those two was calculated.", "eV": {"r²SCAN+rVV10": 1.58, "HSE06-D3(BJ)": 1.73, "rev-vdW-DF2": 1.54, "RPBE": 1.51, "ωB97M-V": 1.66}, "agreement": "The slab's 4 methods with dispersion span 0.19 eV, or 12% of r²SCAN+rVV10's value.", "zero_point_term_to_add_eV": {"r²SCAN+rVV10": -0.06}}, {"quantity": "saddle's energy from the gas", "definition": "The energy of saddle 1 less that of the reactants apart. It's negative where the saddle lies below the gas's level.", "eV": {"r²SCAN+rVV10": 0.47, "HSE06-D3(BJ)": 0.63, "rev-vdW-DF2": 0.76, "RPBE": 2.07, "ωB97M-V": 0.55}, "agreement": "The slab's 4 methods with dispersion agree on the sign, and span 0.29 eV, or 62% of r²SCAN+rVV10's value. RPBE, without dispersion, has the same sign as r²SCAN+rVV10."}, {"quantity": "reverse barrier", "definition": "The energy of saddle 1 less that of the path's end. It's the largest such rise on the way back from the path's end.", "eV": {"r²SCAN+rVV10": 0.51, "HSE06-D3(BJ)": 0.66, "rev-vdW-DF2": 0.47, "RPBE": 0.33, "ωB97M-V": 0.65}, "agreement": "The slab's 4 methods with dispersion span 0.19 eV, or 37% of r²SCAN+rVV10's value.", "zero_point_term_to_add_eV": {"r²SCAN+rVV10": -0.04}}, {"quantity": "largest rise", "definition": "Each method's own largest rise from one state to a later one, between the reactants and the products, among the states that it calculated. In r²SCAN+rVV10 it's from the adsorbed complex to saddle 1.", "eV": {"r²SCAN+rVV10": 1.58, "HSE06-D3(BJ)": 1.73, "rev-vdW-DF2": 1.54, "RPBE": 2.07, "ωB97M-V": 1.66}, "agreement": "The slab's 4 methods with dispersion span 0.19 eV, or 12% of r²SCAN+rVV10's value.", "zero_point_term_to_add_eV": {"r²SCAN+rVV10": -0.06}}, {"quantity": "adsorption energy", "definition": "The energy of the adsorbed complex less that of the reactants apart. It's negative where the gas binds, before it reacts. Only places near the reacting sites were searched.", "eV": {"r²SCAN+rVV10": -1.12, "HSE06-D3(BJ)": -1.11, "rev-vdW-DF2": -0.78, "RPBE": 0.55, "ωB97M-V": -1.11}, "agreement": "The slab's 4 methods with dispersion agree on the sign, and span 0.34 eV, or 30% of r²SCAN+rVV10's value. RPBE, without dispersion, has the opposite sign to r²SCAN+rVV10."}, {"quantity": "reaction energy", "definition": "The energy of the products apart less that of the reactants apart. It's negative where the step releases energy. The surface after was relaxed from this path's end, and may not be in its lowest form.", "eV": {"r²SCAN+rVV10": 0.22, "HSE06-D3(BJ)": 0.13, "rev-vdW-DF2": 0.49, "RPBE": 1.57, "ωB97M-V": 0.02}, "agreement": "The slab's 4 methods with dispersion agree on the sign, and span 0.47 eV, or 214% of r²SCAN+rVV10's value. RPBE, without dispersion, has the same sign as r²SCAN+rVV10."}, {"quantity": "reaction energy to the lowest product found", "definition": "The same equation's energy, to the lowest product of a separate search over sites and conformers, which a learned potential proposed and DFT relaxed. No path to that product was calculated. This case's series take this value. Its route or site, before it relaxed: at an OH bonded to one Hf. In it O121 is bonded to H124, Hf97 and Ru127; Ru127 is bonded to C148, C144, C128, C133, O121, C129 and C131.", "eV": {"r²SCAN+rVV10": 0.14, "HSE06-D3(BJ)": 0.07, "rev-vdW-DF2": 0.43, "RPBE": 1.54, "ωB97M-V": -0.09}, "agreement": "The slab's 4 methods with dispersion disagree on the sign, and span 0.52 eV, or 371% of r²SCAN+rVV10's value. RPBE, without dispersion, has the same sign as r²SCAN+rVV10."}, {"quantity": "reaction energy before anything leaves", "definition": "The energy of the path's end less that of the reactants apart.", "eV": {"r²SCAN+rVV10": -0.05, "HSE06-D3(BJ)": -0.04, "rev-vdW-DF2": 0.29, "RPBE": 1.74, "ωB97M-V": -0.1}, "agreement": "The slab's 4 methods with dispersion disagree on the sign, and span 0.39 eV. RPBE, without dispersion, has the opposite sign to r²SCAN+rVV10."}, {"quantity": "desorption energy of what leaves", "definition": "The energy of the products apart less that of the path's end. It includes the surface's relaxation afterwards, and no barrier to it was searched for.", "eV": {"r²SCAN+rVV10": 0.26, "HSE06-D3(BJ)": 0.17, "rev-vdW-DF2": 0.2, "RPBE": -0.16, "ωB97M-V": 0.12}, "agreement": "The slab's 4 methods with dispersion agree on the sign, and span 0.14 eV, or 54% of r²SCAN+rVV10's value. RPBE, without dispersion, has the opposite sign to r²SCAN+rVV10.", "zero_point_term_to_add_eV": {"r²SCAN+rVV10": -0.06}}], "notes": ["No rate is given, since the barrier or the vibrations that were calculated don't support one."], "states": {"about": "All of these are r²SCAN+rVV10's, unless a key names another method. An atom's number is its place in the cell, and a bonded neighbour is any atom within about 1.3 times the sum of the covalent radii, which at a saddle can be a mere contact. Energies count from the surface before the step, with any arriving gas far away. An imaginary wavenumber is from DFT's curvature along a direction that the optimiser's model gave, so its size is a lower limit. Stiff vibrations are the harmonic ones above 1300 cm⁻¹, of the atoms around the reacting bonds alone. A slab's gap and edges are those of the whole thin slab at its k-points, surface states and underside included, so they aren't the material's own. Where a molecule has no bound empty level, its LUMO is a state of its box. The dipole is the whole cell's, and is positive where its positive end is on top.", "in_order": [{"state": "the surface before the step", "is": "a minimum", "stiff_vibrations_per_cm": [3840], "bonded_neighbours_Å": {"O121": "H124 0.96, Hf97 2.03"}, "bader_charges_e": {"O121": -1.25}, "gap_eV": {"r²SCAN+rVV10": 4.86, "HSE06-D3(BJ)": 5.98}, "band_edges_from_the_vacuum_eV": {"r²SCAN+rVV10": {"highest_filled": -7.01, "lowest_empty": -2.15}, "HSE06-D3(BJ)": {"highest_filled": -7.74, "lowest_empty": -1.76}}, "dipole_e_Å": 0.01}, {"state": "the arriving gas", "is": "a molecule of RuC₉H₁₀O₃", "lengths_Å": {"Ru127–C144": 1.91}, "stiff_vibrations_per_cm": [2051], "bonded_neighbours_Å": {"Ru127": "C146 1.91, C144 1.91, C148 1.91, C133 2.20, C128 2.20, C131 2.21, C129 2.21", "C144": "O145 1.15, Ru127 1.91"}, "bader_charges_e": {"Ru127": 0.87, "C144": 0.99}, "homo_lumo_gap_eV": {"r²SCAN+rVV10": 4.22, "HSE06-D3(BJ)": 5.02}}, {"state": "the adsorbed complex", "is": "a minimum off the path, the lowest that was found with the gas whole, which may lie at another site", "energy_eV": -1.12, "lengths_Å": {"Ru127–C144": 1.9, "O145–Hf107": 2.55, "O147–Hf101": 2.55}, "stiff_vibrations_per_cm": [1966, 3825], "bonded_neighbours_Å": {"Hf101": "O80 2.00, O105 2.11, O113 2.12, O95 2.13, O111 2.17, O89 2.24, O147 2.55", "Hf107": "O83 2.02, O96 2.05, O85 2.13, O116 2.13, O109 2.18, O114 2.25, O145 2.55", "Ru127": "C144 1.90, C146 1.90, C148 1.92, C133 2.20, C128 2.21, C129 2.22, C131 2.23", "C144": "O145 1.16, Ru127 1.90", "O145": "C144 1.16, Hf107 2.55", "O147": "C146 1.15, Hf101 2.55"}, "bader_charges_e": {"Hf101": 2.72, "Hf107": 2.75, "Ru127": 0.9, "C144": 0.96, "O145": -1.25, "O147": -1.25, "sum over the atoms from the gas": 0.0}, "gap_eV": {"r²SCAN+rVV10": 3.83, "HSE06-D3(BJ)": 4.66}, "dipole_e_Å": 0.48, "other_bonds_since_the_reactants": "Hf101–O147 and Hf107–O145 formed"}, {"state": "the path's start", "is": "a minimum", "energy_eV": -1.0, "lengths_Å": {"Ru127–O121": 4.79, "Ru127–C144": 1.9}, "other_bonds_since_the_reactants": "Hf101–O145 and Hf108–O147 formed"}, {"state": "saddle 1", "is": "a saddle", "energy_eV": 0.47, "lengths_Å": {"Ru127–O121": 2.62, "Ru127–C144": 2.45}, "angles_deg": {"C144–Ru127–O121": 60}, "imaginary_wavenumber_per_cm": 37, "stiff_vibrations_per_cm": [1966, 3773], "bonded_neighbours_Å": {"O121": "H124 0.96, Hf97 2.10", "Ru127": "C146 1.84, C148 1.89, C133 2.10, C128 2.24, C131 2.25, C129 2.31, C144 2.45", "C144": "O145 1.15, Ru127 2.45"}, "bader_charges_e": {"O121": -1.24, "Ru127": 0.9, "C144": 1.1}, "gap_eV": {"r²SCAN+rVV10": 2.39, "HSE06-D3(BJ)": 3.18}, "dipole_e_Å": 0.58, "other_bonds_since_the_reactants": "Hf101–O145 and Hf108–O147 formed"}, {"state": "intermediate 1", "is": "a minimum", "energy_eV": 0.29, "lengths_Å": {"Ru127–O121": 2.26, "Ru127–C144": 3.25}, "other_bonds_since_the_reactants": "Hf101–O145 and Hf108–O147 formed"}, {"state": "saddle 2", "is": "a saddle", "energy_eV": 0.36, "lengths_Å": {"Ru127–O121": 2.23, "Ru127–C144": 3.38}, "angles_deg": {"C144–Ru127–O121": 68}, "imaginary_wavenumber_per_cm": 61, "stiff_vibrations_per_cm": [2120, 3712], "bonded_neighbours_Å": {"O121": "H124 0.97, Hf97 2.09, Ru127 2.23", "Ru127": "C146 1.85, C148 1.87, C133 2.11, C128 2.22, C131 2.24, C129 2.27, O121 2.23", "C144": "O145 1.13"}, "bader_charges_e": {"O121": -1.24, "Ru127": 0.92, "C144": 1.19}, "gap_eV": {"r²SCAN+rVV10": 2.98, "HSE06-D3(BJ)": 3.88}, "dipole_e_Å": 0.26, "other_bonds_since_the_reactants": "Hf108–O147 formed"}, {"state": "the path's end", "is": "a minimum", "energy_eV": -0.05, "lengths_Å": {"Ru127–O121": 2.21, "Ru127–C144": 3.72}, "stiff_vibrations_per_cm": [2178, 3715], "bonded_neighbours_Å": {"O121": "H124 0.97, Hf97 2.09, Ru127 2.21", "Ru127": "C146 1.85, C148 1.87, C133 2.12, C128 2.22, C131 2.24, C129 2.25, O121 2.21", "C144": "O145 1.13, Hf101 2.54"}, "bader_charges_e": {"O121": -1.24, "Ru127": 0.92, "C144": 1.15}, "gap_eV": {"r²SCAN+rVV10": 2.55, "HSE06-D3(BJ)": 3.46}, "dipole_e_Å": 0.23, "other_bonds_since_the_reactants": "Hf101–C144 and Hf108–O147 formed"}, {"state": "the surface after the step", "is": "a minimum", "lengths_Å": {"Ru127–O121": 2.26}, "stiff_vibrations_per_cm": [3781], "bonded_neighbours_Å": {"O121": "H124 0.96, Hf97 2.10, Ru127 2.26", "Ru127": "C146 1.82, C148 1.88, C133 2.12, C131 2.20, C128 2.23, C129 2.25, O121 2.26"}, "bader_charges_e": {"O121": -1.24, "Ru127": 0.92}, "gap_eV": {"r²SCAN+rVV10": 3.16, "HSE06-D3(BJ)": 4.01}, "band_edges_from_the_vacuum_eV": {"r²SCAN+rVV10": {"highest_filled": -5.44, "lowest_empty": -2.28}, "HSE06-D3(BJ)": {"highest_filled": -5.9, "lowest_empty": -1.89}}, "dipole_e_Å": -0.01, "other_bonds_since_the_reactants": "Hf108–O147 formed"}, {"state": "the leaving gas", "is": "a molecule of CO", "stiff_vibrations_per_cm": [2196], "bonded_neighbours_Å": {"C144": "O145 1.13"}, "bader_charges_e": {"C144": 1.21}, "homo_lumo_gap_eV": {"r²SCAN+rVV10": 7.82, "HSE06-D3(BJ)": 9.19}}]}, "structures": {"about": "Positions in Å of the reacting groups and the atoms that hold them, with the vacuum along +z. The slab is periodic in its plane, so two bonded atoms may be printed a cell apart. The minima and saddles are r²SCAN+rVV10's.", "the path's start": "Hf97 8.24 9.28 14.82; Hf101 5.15 10.58 14.85; Hf108 5.00 7.14 15.09; O121 7.98 8.71 16.76; H124 8.79 8.66 17.27; Ru127 4.18 9.02 19.67; C128 3.34 10.41 21.17; C129 2.28 10.02 20.28; C130 1.48 11.04 19.54; C131 2.05 8.62 20.14; C132 1.05 8.06 19.16; C133 2.88 7.76 20.93; H134 3.61 11.46 21.15; H135 3.44 9.94 22.14; H136 2.05 11.96 19.39; H137 1.14 10.69 18.57; H138 0.60 11.30 20.13; H139 0.98 8.64 18.24; H140 0.06 8.05 19.63; H141 1.29 7.03 18.90; H142 2.81 6.70 20.72; H143 3.07 8.00 21.97; C144 4.86 10.22 18.36; O145 5.32 10.79 17.46; C146 4.30 7.73 18.32; O147 4.35 6.96 17.46; C148 5.81 8.68 20.65; O149 6.76 8.46 21.24", "saddle 1": "Hf97 8.25 9.29 14.79; Hf101 5.14 10.58 14.85; Hf108 4.99 7.14 15.12; O121 8.08 8.83 16.83; H124 8.97 8.80 17.19; Ru127 7.01 8.24 19.15; C128 8.77 8.86 20.38; C129 7.76 9.82 20.66; C130 8.06 11.27 20.41; C131 6.46 9.37 21.01; C132 5.30 10.28 21.23; C133 6.32 7.93 21.11; H134 9.69 9.23 19.94; H135 8.91 8.01 21.04; H136 8.73 11.38 19.55; H137 7.18 11.88 20.23; H138 8.58 11.67 21.28; H139 5.28 11.13 20.55; H140 5.31 10.68 22.25; H141 4.36 9.73 21.11; H142 5.31 7.55 21.23; H143 7.06 7.36 21.68; C144 6.45 10.34 18.03; O145 5.61 10.56 17.28; C146 5.49 7.70 18.26; O147 4.62 7.33 17.57; C148 7.85 6.56 18.90; O149 8.31 5.51 18.95", "saddle 2": "Hf97 8.25 9.30 14.80; Hf101 5.14 10.58 14.82; Hf108 5.00 7.15 15.15; O121 8.25 8.97 16.87; H124 9.20 8.87 17.01; Ru127 7.53 8.18 18.83; C128 9.55 8.63 19.64; C129 8.75 9.81 19.84; C130 9.15 11.11 19.20; C131 7.52 9.65 20.52; C132 6.63 10.81 20.87; C133 7.18 8.29 20.91; H134 10.41 8.73 18.98; H135 9.70 7.94 20.45; H136 10.00 10.96 18.53; H137 8.34 11.57 18.64; H138 9.47 11.81 19.97; H139 6.77 11.67 20.22; H140 6.86 11.13 21.89; H141 5.58 10.51 20.85; H142 6.17 8.15 21.28; H143 7.91 7.71 21.47; C144 5.88 10.99 17.94; O145 4.76 10.85 17.91; C146 5.83 7.87 18.18; O147 4.87 7.54 17.59; C148 8.01 6.37 18.83; O149 8.30 5.28 19.03", "the path's end": "Hf97 8.25 9.30 14.78; Hf101 5.15 10.58 14.86; Hf108 5.00 7.14 15.15; O121 8.23 8.96 16.84; H124 9.17 8.86 17.00; Ru127 7.45 8.34 18.82; C128 9.43 8.97 19.61; C129 8.56 10.11 19.66; C130 8.88 11.35 18.87; C131 7.33 9.97 20.35; C132 6.39 11.11 20.57; C133 7.06 8.64 20.88; H134 10.29 9.04 18.95; H135 9.60 8.38 20.50; H136 9.71 11.17 18.19; H137 8.03 11.71 18.28; H138 9.18 12.16 19.54; H139 6.43 11.86 19.79; H140 6.66 11.60 21.51; H141 5.36 10.76 20.67; H142 6.05 8.49 21.25; H143 7.81 8.15 21.49; C144 4.95 10.69 17.39; O145 4.38 10.88 18.35; C146 5.78 7.92 18.16; O147 4.83 7.51 17.58; C148 7.97 6.55 18.97; O149 8.28 5.47 19.24"}, "notes_on_the_results": {"doubts": ["In the adsorbed complex, from which the barrier counts, the gas is bonded to Hf101 and Hf107 and not to the reacting site. By the saddle that hold has given way to Hf101–O145 and Hf108–O147, and the value includes that change."]}, "run_times": ["search for the step's paths with the learned potential PET-MAD and D3(BJ) (149 atoms): 5,584 s on 16 vCPUs (AMD EPYC).", "first guesses at the step's saddles with the learned potential PET-MAD and D3(BJ) (149 atoms): 417 s on 16 vCPUs (Intel Xeon).", "searches for saddles and their ends with a learned potential, and not DFT, 3 runs (149 atoms): 47 to 420 s each on one shared H100.", "turning groups about their bonds, with no energies: 2 s on 4 vCPUs (AMD EPYC).", "relaxations with a learned potential, and not DFT, 2 runs (147 to 149 atoms): 53 to 54 s each on one shared H100.", "checks of the proposed structures with the learned potential PET-MAD and D3(BJ), 2 runs (149 atoms): 51 to 223 s each on 8 vCPUs (AMD EPYC, Intel Xeon).", "r²SCAN+rVV10 relaxation in our DFT code, with the learned potential PET-MAD choosing the steps, 10 runs (126 to 149 atoms): 46 to 339 s each on 16 vCPUs (AMD EPYC, Intel Xeon).", "r²SCAN+rVV10 single point in our DFT code, with a search for lower electronic states, 15 runs (126 to 149 atoms): 105 to 943 s each on 16 vCPUs (AMD EPYC, Intel Xeon).", "r²SCAN+rVV10 relaxation of a molecule in our DFT code, with the learned potential PET-MAD choosing the steps (23 atoms): 62 s on 16 vCPUs (AMD EPYC).", "r²SCAN+rVV10 single point of a molecule in our DFT code, with a search for lower electronic states (23 atoms): 45 s on 16 vCPUs (AMD EPYC).", "r²SCAN+rVV10 search for saddles and their ends in our DFT code, with the learned potential PET-MAD choosing the steps, 7 runs (149 atoms): 628 to 11,970 s each on 16 vCPUs (AMD EPYC, Intel Xeon).", "search for the lowest product with the learned potential PET-MAD and D3(BJ) (149 atoms): 591 s on 16 vCPUs (AMD EPYC).", "r²SCAN+rVV10 relaxation of a molecule in our DFT code, with the learned potential PET-MAD choosing the steps (2 atoms): 13 s on 8 vCPUs (AMD EPYC).", "r²SCAN+rVV10 single point of a molecule in our DFT code, with a search for lower electronic states (2 atoms): 14 s on 8 vCPUs (AMD EPYC).", "rev-vdW-DF2 single point in our DFT code, with a search for lower electronic states, 2 runs (126 to 147 atoms): 72 to 114 s each on 16 vCPUs (AMD EPYC, Intel Xeon).", "RPBE single point in our DFT code, with a search for lower electronic states, 2 runs (126 to 147 atoms): 60 to 137 s each on 16 vCPUs (AMD EPYC, Intel Xeon).", "HSE06-D3(BJ) single point in our DFT code, with a search for lower electronic states (147 atoms): 1,312 s on 16 vCPUs (Intel Xeon).", "ωB97M-V single point in our DFT code, with a search for lower electronic states (147 atoms): 5,286 s on 16 vCPUs (AMD EPYC 9755).", "rev-vdW-DF2 single point of a molecule in our DFT code, with a search for lower electronic states (23 atoms): 27 s on 16 vCPUs (AMD EPYC).", "RPBE single point of a molecule in our DFT code, with a search for lower electronic states (23 atoms): 22 s on 16 vCPUs (AMD EPYC).", "HSE06-D3(BJ) single point of a molecule in our DFT code, with a search for lower electronic states (23 atoms): 41 s on 16 vCPUs (AMD EPYC).", "ωB97M-V single point of a molecule in our DFT code, with a search for lower electronic states (23 atoms): 153 s on 16 vCPUs (AMD EPYC).", "rev-vdW-DF2 single point of a molecule in our DFT code, with a search for lower electronic states (2 atoms): 25 s on 8 vCPUs (Intel Xeon).", "RPBE single point of a molecule in our DFT code, with a search for lower electronic states (2 atoms): 5 s on 8 vCPUs (AMD EPYC).", "HSE06-D3(BJ) single point of a molecule in our DFT code, with a search for lower electronic states (2 atoms): 21 s on 8 vCPUs (Intel Xeon).", "ωB97M-V single point of a molecule in our DFT code, with a search for lower electronic states (2 atoms): 51 s on 8 vCPUs (Intel Xeon).", "HSE06-D3(BJ) single point in our DFT code, with a search for lower electronic states (126 atoms): 18 s on one H200.", "ωB97M-V single point in our DFT code, with a search for lower electronic states (126 atoms): 56 s on one H200.", "rev-vdW-DF2 single points on 5 structures in our DFT code, with a search for lower electronic states (149 atoms): 708 s on 16 vCPUs (Intel Xeon).", "RPBE single points on 5 structures in our DFT code, with a search for lower electronic states (149 atoms): 681 s on 16 vCPUs (Intel Xeon).", "HSE06-D3(BJ) single points on 5 structures in our DFT code, with a search for lower electronic states (149 atoms): 132 s on one H100.", "ωB97M-V single points on 5 structures in our DFT code, with a search for lower electronic states (149 atoms): 327 s on one H100.", "r²SCAN+rVV10 force constants by finite differences in our DFT code, 7 runs (23 to 149 atoms): 107 to 1,878 s each on 16 vCPUs (AMD EPYC, Intel Xeon).", "r²SCAN+rVV10 force constants by finite differences in our DFT code (2 atoms): 46 s on 8 vCPUs (Intel Xeon)."]}